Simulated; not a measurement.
{"formula": "C7H7BrO2", "space_group": "P2_1", "property": "band gap", "method": {"name": "HSE06, without phonons or spin–orbit coupling, but for the values that name the coupling", "program": "dft", "known_error": "In our tests on crystals of molecules or rare-gas atoms, HSE06's gap was 2 to 4.6 eV narrower than our G₀W₀'s and 3.8 narrower than one measured band gap, though 0.3 above one edge of absorption."}, "notes": ["HSE06's band edges were sought on its k-mesh, at points where the ground state's bands lie at or near their edges, and where its own levels pointed to a narrower gap. So a place that symmetry doesn't fix is usually taken from those bands, and is only rough.", "Coordinates of k are in the reciprocal axes of the conventional cell."], "values": {"band_gap_eV": 5.78, "gap_type": "indirect", "valence_top_at": "zone-boundary point k = (0, 0, 0.5)", "conduction_bottom_at": "near k = (0.5, 0.44, −0.5)", "least_direct_gap_eV": 5.85, "least_direct_gap_at": "near k = (0.5, 0.44, −0.5)", "band_gap_with_spin_orbit_eV": 5.78}, "structure": {"cell": {"a": 7.156, "b": 5.223, "c": 9.276, "beta": 92.73}, "sites": [["C", "2a", 0.0367, 0, 0.3154], ["C", "2a", 0.0523, 0.7625, 0.7104], ["C", "2a", 0.0913, 0.8227, 0.8662], ["C", "2a", 0.215, 0.6455, 0.6296], ["C", "2a", 0.2359, 0.7188, 0.9409], ["C", "2a", 0.3711, 0.5427, 0.8727], ["C", "2a", 0.3962, 0.6056, 0.7151], ["H", "2a", -0.006, 0.9485, 0.9176], ["H", "2a", 0.0252, 0.4138, 0.3468], ["H", "2a", 0.2341, 0.7196, 0.5218], ["H", "2a", 0.2571, 0.7604, 0.055], ["H", "2a", 0.3204, 0.3437, 0.8762], ["H", "2a", 0.4834, 0.4657, 0.6633], ["H", "2a", 0.5064, 0.5432, 0.9321], ["O", "2a", 0.11, 0.3978, 0.6165], ["O", "2a", 0.1785, 0.8908, 0.2898], ["Br", "2a", 0.4619, 0.4287, 0.3013]], "relaxed_in": "r²SCAN+rVV10", "starting_structure": "a measured one from the Crystallography Open Database"}, "ground_state": {"method": "r²SCAN+rVV10", "program": "dft", "energy_above_hull_meV_per_atom": 265, "band_gap_eV": 4.73, "magnetic_order": "none"}, "notes_on_the_results": {"notes": ["Spin–orbit coupling doesn't change the gap in r²SCAN on this structure, and so is taken not to change HSE06's."]}, "run_times": {"this_property": ["HSE06 single point with band energies (34 atoms, 18 k-points, bands at 10 k-points): 30 s on 16 vCPUs (AMD EPYC).", "r²SCAN single point (34 atoms, 32 k-points): 14 s on 4 vCPUs (AMD EPYC).", "r²SCAN single point (34 atoms, 120 k-points): 14 s on 16 vCPUs (AMD EPYC).", "r²SCAN single point with band energies, 3 runs (34 atoms, 32 k-points): from 9 s (bands at 23 k-points) to 15 s (bands at 50 k-points) on 16 vCPUs (AMD EPYC), summing to 37 s.", "r²SCAN+SOC single point with band energies (34 atoms, 32 k-points, with a search for the band edges over many further k-points): 50 s on 16 vCPUs (AMD EPYC).", "Together these used 36 vCPU-minutes.", "Of these, the runs added for a study of the band edges with spin–orbit coupling (methods run: r²SCAN, r²SCAN+SOC) used 28 vCPU-minutes.", "A calculation may also rest on runs that weren't added for it."]}}